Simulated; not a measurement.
{"formula": "Li4Y3NpTe8", "space_group": "R-3m", "property": "orbital make-up of the electronic states", "method": {"name": "r²SCAN+rVV10, with Löwdin's projections of the states", "program": "our DFT code", "known_error": "In our tests on 61 crystals, our DFT code and VASP agreed within 0.05 eV on a centre and 1 point on a share nine times in ten, but another choice of orbitals often changes a share by 10 to 60% of itself, and typically moves a centre by 0.1 eV, or by 0.3 for an early metal's d and 0.7 for a metal's p."}, "notes": ["Our DFT code projects the states on free atoms' orbitals, made orthogonal by Löwdin's method, and our own script averages over energy, so counts and shares are approximate.", "A shell's centre is the mean energy of the middle 80% of its filled states, over all its element's atoms, and its marks are the means around their 10% and 90% points. Its count includes its share of the bonds, so a formally empty shell has one too.", "Energies are from the valence-band top, and states are counted down to −12 eV, or −17 for Y 4d, Np 6d, Te 5s and Te 5p. A shell may have gaps between its marks, so its centre is a mean and needn't be a level. Weight in a distant band can pull a mark far out, and the centre too.", "In reality the 5f states of Np are much changed by spin–orbit coupling and by correlation, which are left out, so their figures are only a rough guide.", "The shares of the highest filled and the lowest empty state are means over any states that are degenerate with them. Those within 0.3 eV can differ, since a flatter band nearby can outweigh that state.", "The rest of the states lies in shells that aren't named, such as most elements' outer s, or in no orbital, as between the atoms. Most metals' empty p shells aren't projected on, so their neighbours' counts and shares take in part of that weight.", "The d shells of Y and Np are wide enough to take in part of the neighbours' states, so their weight in the filled states can be too high.", "These states are calculated without spin–orbit coupling, which would split Te 5p, and could mix or swap the make-up of the band edges.", "The remaining notes are on the crystal's structure and ground state.", "A partly filled 5f shell has several states in r²SCAN, and a calculation can end in one that is up to 0.1 eV per atom above the lowest, with another gap and another ranking of the magnetic orders.", "The ground state's moments on neptunium are the spins alone, without the orbital moments that spin–orbit coupling brings. The real moments on neptunium, and their order, may be quite different, or they may vanish.", "With moments on an open 5f shell, the gap in r²SCAN+rVV10 was typically one to two thirds of HSE06's in our tests, both without spin–orbit coupling, which may narrow them.", "With spin–orbit coupling a gap in r²SCAN+rVV10 is usually too narrow, so it needn't be nearer the real one than the gap without.", "r²SCAN+rVV10 can choose the wrong magnetic order, or give one to a crystal that really has none."], "caution": "The crystal's structure or ground state is in some doubt; see the notes after the results.", "structure": {"cell": {"a": 8.71, "c": 21.026}, "sites": [["Li", "3a", 0, 0, 0], ["Li", "9e", 0.5, 0, 0], ["Y", "9d", 0.5, 0, 0.5], ["Np", "3b", 0, 0, 0.5], ["Te", "6c", 0, 0, 0.2516], ["Te", "18h", 0.1637, 0.8363, 0.0809]], "relaxed_in": "r²SCAN+rVV10", "starting_structure": "a calculated one from the Alexandria database"}, "values": {"filled_shells": {"Y 4d": {"electrons_per_atom": 1.8, "centre_eV": null, "lower_mark_eV": null, "upper_mark_eV": -1.6}, "Np 6d": {"electrons_per_atom": 2.1, "centre_eV": null, "lower_mark_eV": null, "upper_mark_eV": -1.7}, "Np 5f": {"electrons_per_atom": 4.2, "centre_eV": -0.76, "lower_mark_eV": -1.8, "upper_mark_eV": -0.3}, "Te 5s": {"electrons_per_atom": 1.7, "centre_eV": -10.86, "lower_mark_eV": -11.3, "upper_mark_eV": -9.9}, "Te 5p": {"electrons_per_atom": 4.8, "centre_eV": -2.46, "lower_mark_eV": -3.8, "upper_mark_eV": -1.3}}, "shares_within_0.3_eV_of_the_valence_band_top_percent": {"Np 5f": 52, "Te 5p": 41, "Y 4d": 4, "Np 6d": 1, "the rest": 2}, "shares_within_0.3_eV_of_the_conduction_band_bottom_percent": {"Y 4d": 60, "Np 6d": 21, "Te 5p": 9, "Np 5f": 2, "the rest": 8}, "shares_of_the_highest_filled_state_percent": {"Te 5p": 58, "Np 5f": 40, "the rest": 2}, "shares_of_the_lowest_empty_state_percent": {"Y 4d": 61, "Np 6d": 23, "Te 5p": 8, "the rest": 8}, "other_spins_edge_below_the_valence_band_top_eV": 0.57, "other_spins_edge_above_the_conduction_band_bottom_eV": 0.13, "top_and_bottom_have_opposite_spins": false}, "ground_state": {"method": "r²SCAN+rVV10", "program": "our DFT code", "energy_above_hull_meV_per_atom": 2, "magnetic_order": "ferromagnetic", "kind_of_order_is_decided_in_this_method": false}, "notes_on_the_results": {"notes": ["Part of Y 4d lies far down, among the s bands, which pull its lower mark down to −9.2 eV, and can pull its centre too, which comes out at −3.07 eV, so neither is given as a value.", "Part of Np 6d lies far down, among the s bands, which pull its lower mark down to −10.9 eV, and can pull its centre too, which comes out at −3.57 eV, so neither is given as a value.", "The remaining notes are on the crystal's structure and ground state.", "The magnetic order is undecided, since the states that were compared may fill their orbitals differently."]}, "run_times": {"this_property": ["Our DFT code, r²SCAN+rVV10 single point with density of states (16 atoms, 4×4×4 k-mesh, 8×8×8 k-mesh for the density of states, spin-polarised): 96 s on 16 vCPUs (Intel Xeon)."]}}